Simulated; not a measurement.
{"formula": "Sr5Ga2Ge", "space_group": "I4/mcm", "property": "magnetic moments under pressure", "method": {"name": "r²SCAN, from cells of slightly less and more volume with the shape and atoms relaxed, at 0 K", "program": "dft", "known_error": "In our tests of r²SCAN on three strongly magnetic metals, the net moment's fall with pressure was within 12% of the measured one in two of them, but three times too small in YFe₂, and in 29 crystals whose d ln m/d ln V was 1 or more, another meta-GGA found no magnetic order in half, and typically differed by a factor of two in the rest."}, "caution": "The crystal's structure or ground state is in some doubt; see the notes after the results.", "values": {"log_moment_slope_with_log_volume": -0.26, "hydrostatic_bulk_modulus_GPa": 28.1}, "structure": {"cell": {"a": 8.262, "c": 15.976}, "sites": [["Sr", "4c", 0, 0, 0], ["Sr", "16l", 0.1803, 0.6803, 0.145], ["Ga", "8h", 0.395, 0.895, 0], ["Ge", "4a", 0, 0, 0.25]], "relaxed_in": "r²SCAN", "starting_structure": "a calculated one from the Alexandria database"}, "ground_state": {"method": "r²SCAN", "program": "dft", "energy_above_hull_meV_per_atom": 39, "magnetic_order": "ferromagnetic", "kind_of_order_is_decided_in_this_method": false}, "notes_on_the_results": {"notes": ["With 2% less and more volume (steps of 0.02 in ln V), and the shape and atoms relaxed, in the same magnetic order, the pressure changes by +0.59 and −0.54 GPa, which is a bulk modulus of 28.1 GPa. Each 1% of volume changes a by 0.30% and c by 0.39%.", "The integral of the spin density's size, which is 0.20 μB per atom, changes by +0.50% when squeezed and by −0.56% when stretched, so d ln m/d ln V is −0.26. The net moment changes by +0.013 and −0.015 μB per formula unit.", "The remaining notes are on the crystal's structure and ground state.", "The magnetic order is undecided, since the lowest states are too close to rank with confidence. DFT often gives a metal weak moments that the real one lacks, so this one's may not be real."]}, "run_times": {"this_property": ["r²SCAN relaxation in a fixed cell, 7 runs (16 atoms, 200 k-points, spin-polarised): from 19 s (1 step) to 72 s (3 steps) on 16 vCPUs, summing to 6.2 min."]}}